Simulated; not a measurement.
{"formula": "AgNiP4O12", "space_group": "C2/c", "property": "Bader charges", "method": {"name": "r²SCAN+U (U = 2.4 eV on Ni), with Bader's analysis of the density", "program": "our DFT code", "known_error": "In our tests on over 100 crystals, our DFT code's and VASP's mean charges of an element differed by 0.01 e in the median, and by about 0.3 e at most, in perchlorates, where our DFT code's match a calculation with all the electrons."}, "notes": ["Sites are numbered by element in the order of the structure's list, and are given only where an element's atoms differ by 0.05 e or more.", "A Bader charge is not an oxidation state: in a salt it's usually smaller, and in an alloy it also counts how the atoms share the space.", "Our own script averages the atoms' charges, and gives any maximum of the density on a bond between two like atoms of a non-metal or metalloid to those atoms.", "The remaining notes are on the crystal's structure and ground state.", "r²SCAN+U can choose the wrong magnetic order, or give one to a crystal that really has none."], "caution": "The crystal's structure or ground state is in some doubt; see the notes after the results.", "values": {"mean_charges_e": {"Ag": 1.23, "Ni": 1.48, "P": 3.88, "O": -1.52}, "charges_of_unlike_sites_e": {"O1": -1.44, "O2": -1.45, "O3": -1.6, "O4": -1.61, "O5": -1.51, "O6": -1.52}, "mean_basin_volumes_Å3": {"Ag": 15.3, "Ni": 8.7, "P": 2.9, "O": 15.4}}, "structure": {"cell": {"a": 12.395, "b": 8.358, "c": 9.7, "beta": 117.08}, "sites": [["Ag", "4e", 0, 0.5483, 0.25], ["Ni", "4c", 0.25, 0.25, 0], ["P", "8f", 0.0085, 0.2337, 0.4752], ["P", "8f", 0.1842, -0.0069, 0.7001], ["O", "8f", 0.0568, 0.3744, 0.4284], ["O", "8f", 0.0571, 0.2601, 0.9271], ["O", "8f", 0.0786, 0.1338, 0.1736], ["O", "8f", 0.1192, 0.1155, 0.559], ["O", "8f", 0.2214, 0.4084, 0.8276], ["O", "8f", 0.2195, 0.0707, 0.8503]], "relaxed_in": "r²SCAN+U (U = 2.4 eV on Ni)", "starting_structure": "a guess, made by putting other elements into another crystal's structure, and relaxing or resizing it with learned potentials"}, "ground_state": {"method": "r²SCAN+U", "program": "our DFT code", "energy_above_hull_meV_per_atom": 3, "magnetic_order": "antiferromagnetic"}, "notes_on_the_results": {"notes": ["The remaining notes are on the crystal's structure and ground state.", "The crystal has moments on Ag, which has no U, and in our tests on such compounds the gap in r²SCAN+U was typically a third of HSE06's."]}, "run_times": {"this_property": ["Our DFT code, r²SCAN+U single point with Bader charges (72 atoms, 48 k-points, spin-polarised): 4.3 min on 16 vCPUs (AMD EPYC)."]}}